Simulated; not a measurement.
{"material": "amorphous Zr₀.₇La₀.₃O₁.₈₅ on monolayer MoS₂", "family": "amorphous insulators on monolayer channels", "design": {"channel": "MoS2", "host": "Zr", "guest": "La", "share": 0.3, "nitrogen": 0}, "what": "one periodic stack of amorphous Zr₀.₇La₀.₃O₁.₈₅ and monolayer MoS₂, with two interfaces", "formula": "La12Mo12Zr28H8O78S24", "method": "A stack is periodic, with one perfect trigonal prismatic sheet of 12 formula units between the two faces of a film of the insulator. The film was melted and quenched alone by the learned potential PET-MAD, with every mass set to 25 u, and four hydrogens on each face, which extra anions balance (two H₂O in an oxide). Restraints kept it within 21 Å, the anions apart, and each hydrogen on an anion near its face. That potential, with D3's dispersion, laid the sheet on the film and set the stack's height. Then r²SCAN+rVV10 relaxed its atoms for up to about eight steps at Γ, and r²SCAN at one other k-point lined up the sheet and the film's middle by the potentials at their atoms. The insulator's edges are medians over 6 cells of the glass alone, which PET-MAD quenched and r²SCAN relaxed. They are from PBE0 with 1/ε∞ of exact exchange, in one snapshot of PET-MAD's zero-point and 300 K vibrations. The sheet is cut from the 2H crystal, as r²SCAN+rVV10 relaxes that. Its edges are the free sheet's in HSE06, each moved as spin–orbit coupling moves r²SCAN's. The code is our DFT code, but for the crystal, the spin–orbit shifts and the glass's ε∞, which are VASP's.", "check_against_measurements": {"summary": "This method failed its check, against 20 barriers for holes by photoemission on MoS₂ and WS₂ of one or more layers. A change of insulator was 1.31 eV off (root mean square), where 0.5 was allowed and predicting no change gives 1.28. The values were 1.0 eV off, and the worst, one each of TiO₂ and ZnO, 2.5 eV. Three changes of channel on silica were 0.95 eV off, against 0.57. Six conduction edges by internal photoemission were from 0.4 eV too low to 1.4 eV too high. These figures are from before hydrogen was tethered to the anions in the melt. The channel's gap, which the barrier for electrons subtracts, is unchecked, as are the density, the permittivity and the bonds.", "properties": {}}, "caveats": ["The barriers rest on the dipoles of the film's faces, which the potential and the assumed amount of hydrogen set, and the standard errors leave that out. The potential feels no long-range field, and nothing keeps a film unpolarised. So a stack's barriers are for the film's middle, between faces whose own can differ by 2 eV. An insulator that is grown on a sheet may meet it quite differently, and its screening of the sheet's gap isn't included.", "A stack has a gap if r²SCAN gives it over 0.3 eV at its one k-point. The others are averaged in, and the mean is unsound if they are the majority.", "By our own rule, a cell is partly crystallised if its cations' strongest Bragg peak is over half a perfect crystal's. Glassy ones have 0.15 to 0.4 of it, and some lie between.", "The hybrid's gaps of these glasses can miss those of real films by about 2 eV either way. Silica's is 9.9 eV against a measured 8.9 (Afanas'ev and Stesmans, 2000).", "The quick quench leaves defects in some films, such as molecules of water, or silicon with under four anions."], "against_photoemission": "This very pair wasn't compared. In the check's ZrO₂ on monolayer MoS₂, the barrier for holes is 1.51 eV below one group's measured value. In the check's ZrO₂ on multilayer MoS₂, the barrier for holes is 0.23 eV above one group's measured value. Those two groups' measurements conflict by about 1.7 eV, once the calculated change with thickness is allowed for. This design may miss by another amount.", "this_stack": {"electron_barrier_ev": 2.457, "hole_barrier_ev": 1.186, "r2scan_gap_at_one_k_point_ev": 2.1}, "mean_of_all_stacks": {"electron_barrier_ev": 2.478, "hole_barrier_ev": 1.16, "percent_with_a_gap": 100.0}, "partly_crystallised": false, "strongest_bragg_peak_of_the_cations": 0.211, "closest_pair_across_without_hydrogen": {"atoms": "S–O", "angstrom": 2.74}, "hydrogens_on_no_anion": 0, "oxygens_with_two_or_more_hydrogens": 1, "quench_ps": 13.8, "structure_from_learned_potential": {"lattice_angstrom": [[11.0, 0.0, 0.0], [-5.5, 9.526, 0.0], [0.0, 0.0, 25.606]], "sites_fractional": [["Mo", 0.1587, 0.659, 0.0558], ["S", 0.8255, 0.3254, 0.9951], ["S", 0.8268, 0.3274, 0.1168], ["Mo", 0.3257, 0.9924, 0.0568], ["S", 0.9923, 0.6589, 0.9951], ["S", 0.9917, 0.6581, 0.1166], ["Mo", 0.1591, 0.1613, 0.0562], ["S", 0.826, 0.8259, 0.9946], ["S", 0.8228, 0.8222, 0.1153], ["Mo", 0.3252, 0.493, 0.0554], ["S", 0.9926, 0.1602, 0.9951], ["S", 0.9927, 0.161, 0.1164], ["Mo", 0.4918, 0.8259, 0.0558], ["S", 0.1586, 0.4932, 0.9949], ["S", 0.1595, 0.4932, 0.1164], ["Mo", 0.4926, 0.3268, 0.0559], ["S", 0.1564, 0.9918, 0.9972], ["S", 0.1576, 0.9929, 0.117], ["Mo", 0.6576, 0.6576, 0.0547], ["S", 0.3263, 0.3265, 0.9948], ["S", 0.3264, 0.3278, 0.1164], ["Mo", 0.8257, 0.9926, 0.0557], ["S", 0.4913, 0.6604, 0.9948], ["S", 0.4921, 0.6593, 0.1159], ["Mo", 0.6599, 0.1598, 0.0566], ["S", 0.3253, 0.8264, 0.9955], ["S", 0.3253, 0.8253, 0.1168], ["Mo", 0.8254, 0.492, 0.0555], ["S", 0.4934, 0.1597, 0.9963], ["S", 0.4924, 0.1607, 0.1171], ["Mo", 0.9905, 0.8234, 0.0562], ["S", 0.6588, 0.4911, 0.9945], ["S", 0.659, 0.4931, 0.1161], ["Mo", 0.9927, 0.3269, 0.0557], ["S", 0.659, 0.9933, 0.9954], ["S", 0.6588, 0.9917, 0.1168], ["O", 0.7572, 0.6316, 0.4471], ["O", 0.2204, 0.4761, 0.8099], ["O", 0.921, 0.9751, 0.7482], ["La", 0.1714, 0.0643, 0.7002], ["Zr", 0.0651, 0.0864, 0.814], ["Zr", 0.2702, 0.7673, 0.4688], ["Zr", 0.2324, 0.3155, 0.3707], ["O", 0.0129, 0.133, 0.3448], ["O", 0.7856, 0.0514, 0.2958], ["Zr", 0.9336, 0.2749, 0.6919], ["O", 0.9286, 0.448, 0.5403], ["O", 0.6695, 0.5138, 0.3466], ["O", 0.2014, 0.2554, 0.7718], ["Zr", 0.19, 0.9433, 0.3438], ["O", 0.6918, 0.4316, 0.5683], ["Zr", 0.2628, 0.3138, 0.4979], ["O", 0.395, 0.417, 0.6779], ["O", 0.2561, 0.9282, 0.6492], ["O", 0.0515, 0.7341, 0.3355], ["O", 0.4306, 0.9387, 0.7238], ["La", 0.3677, 0.1152, 0.5748], ["O", 0.333, 0.8979, 0.319], ["Zr", 0.4489, 0.7064, 0.803], ["Zr", 0.0671, 0.8219, 0.6029], ["O", 0.0843, 0.2256, 0.6833], ["O", 0.2186, 0.5904, 0.5059], ["O", 0.5038, 0.1207, 0.505], ["La", 0.1917, 0.6283, 0.3171], ["O", 0.458, 0.3031, 0.8106], ["O", 0.9169, 0.7388, 0.5451], ["Zr", 0.7776, 0.8196, 0.6968], ["O", 0.2729, 0.1486, 0.3758], ["O", 0.9519, 0.9835, 0.4946], ["Zr", 0.9201, 0.9647, 0.2877], ["O", 0.3407, 0.6564, 0.734], ["O", 0.1158, 0.3031, 0.5428], ["Zr", 0.8944, 0.2499, 0.3262], ["O", 0.9235, 0.2715, 0.6128], ["O", 0.1775, 0.9988, 0.7876], ["Zr", 0.3368, 0.374, 0.8374], ["La", 0.5581, 0.5319, 0.6039], ["Zr", 0.9268, 0.0487, 0.4211], ["O", 0.4481, 0.5153, 0.7732], ["O", 0.9946, 0.4055, 0.2681], ["La", 0.1403, 0.5038, 0.5877], ["Zr", 0.5641, 0.6114, 0.3088], ["Zr", 0.5365, 0.4119, 0.74], ["O", 0.1094, 0.9889, 0.284], ["O", 0.353, 0.718, 0.6243], ["O", 0.7585, 0.0801, 0.7037], ["O", 0.8017, 0.776, 0.3202], ["O", 0.8863, 0.488, 0.3782], ["La", 0.5585, 0.946, 0.3325], ["O", 0.6848, 0.5991, 0.6926], ["Zr", 0.6629, 0.0939, 0.4638], ["Zr", 0.7802, 0.3498, 0.8172], ["O", 0.9362, 0.3816, 0.7614], ["La", 0.8932, 0.5684, 0.6995], ["O", 0.7277, 0.4608, 0.7712], ["O", 0.393, 0.341, 0.5583], ["O", 0.7672, 0.3284, 0.666], ["O", 0.7576, 0.3436, 0.4617], ["O", 0.4804, 0.8687, 0.4837], ["Zr", 0.759, 0.2843, 0.5822], ["Zr", 0.3951, 0.1341, 0.4402], ["O", 0.235, 0.9177, 0.4291], ["O", 0.1928, 0.1995, 0.8739], ["O", 0.2926, 0.7516, 0.8287], ["O", 0.2407, 0.6633, 0.4036], ["Zr", 0.6788, 0.3459, 0.383], ["O", 0.5622, 0.9099, 0.8285], ["O", 0.8914, 0.1028, 0.8319], ["O", 0.8803, 0.9567, 0.2122], ["La", 0.5568, 0.6808, 0.4501], ["O", 0.4584, 0.5841, 0.8699], ["O", 0.6112, 0.6227, 0.234], ["Zr", 0.5822, 0.1233, 0.6948], ["La", 0.5439, 0.8665, 0.5761], ["O", 0.5442, 0.1015, 0.4023], ["O", 0.7055, 0.2369, 0.3239], ["O", 0.1027, 0.6913, 0.7434], ["La", 0.0251, 0.4338, 0.4441], ["Zr", 0.2655, 0.7593, 0.6862], ["O", 0.0975, 0.3987, 0.3584], ["O", 0.4681, 0.2209, 0.7038], ["O", 0.5535, 0.7375, 0.3644], ["O", 0.1199, 0.0337, 0.6022], ["O", 0.6543, 0.1581, 0.7757], ["O", 0.2024, 0.8693, 0.5358], ["O", 0.3709, 0.444, 0.3198], ["O", 0.8452, 0.1949, 0.4082], ["Zr", 0.7343, 0.0104, 0.783], ["Zr", 0.868, 0.6718, 0.3733], ["Zr", 0.822, 0.5414, 0.5036], ["O", 0.3408, 0.4462, 0.4357], ["La", 0.9475, 0.0836, 0.5766], ["La", 0.4106, 0.0141, 0.8169], ["O", 0.3012, 0.0406, 0.895], ["O", 0.5705, 0.1028, 0.6149], ["O", 0.5467, 0.6718, 0.5425], ["Zr", 0.1141, 0.58, 0.8051], ["O", 0.9878, 0.8931, 0.403], ["O", 0.7321, 0.8665, 0.6281], ["O", 0.9546, 0.8131, 0.6714], ["O", 0.6401, 0.8026, 0.7563], ["O", 0.095, 0.2342, 0.4413], ["O", 0.4408, 0.7216, 0.2758], ["O", 0.0171, 0.6702, 0.4631], ["O", 0.5145, 0.3319, 0.4269], ["O", 0.9497, 0.5041, 0.8522], ["O", 0.7495, 0.1159, 0.537], ["O", 0.7173, 0.9455, 0.4383], ["Zr", 0.2564, 0.435, 0.7224], ["O", 0.6374, 0.2221, 0.872], ["O", 0.0717, 0.6566, 0.6335], ["Zr", 0.0579, 0.8781, 0.4804], ["O", 0.1207, 0.4786, 0.6837], ["O", 0.242, 0.117, 0.4932], ["H", 0.4462, 0.7173, 0.2382], ["H", 0.8126, 0.9796, 0.1989], ["H", 0.6928, 0.6902, 0.2151], ["H", 0.9449, 0.4024, 0.2367], ["H", 0.6346, 0.2319, 0.9093], ["H", 0.2739, 0.9934, 0.9284], ["H", 0.4666, 0.616, 0.9057], ["H", 0.2592, 0.1027, 0.8927]]}, "structure_after_r2scan": {"lattice_angstrom": [[11.0, 0.0, 0.0], [-5.5, 9.526, 0.0], [0.0, 0.0, 25.606]], "sites_fractional": [["Mo", 0.1365, 0.6299, 0.0594], ["S", 0.8023, 0.296, 0.9986], ["S", 0.8047, 0.2976, 0.1207], ["Mo", 0.3032, 0.9634, 0.0603], ["S", 0.9696, 0.6293, 0.9984], ["S", 0.9696, 0.6292, 0.1207], ["Mo", 0.1363, 0.1304, 0.0596], ["S", 0.8032, 0.7961, 0.9979], ["S", 0.8007, 0.793, 0.1191], ["Mo", 0.3026, 0.4631, 0.0592], ["S", 0.9701, 0.1298, 0.998], ["S", 0.9701, 0.1312, 0.1199], ["Mo", 0.4698, 0.7971, 0.0596], ["S", 0.1366, 0.4638, 0.9979], ["S", 0.1364, 0.4631, 0.1203], ["Mo", 0.4701, 0.2967, 0.06], ["S", 0.135, 0.9621, 0.9998], ["S", 0.1349, 0.9629, 0.121], ["Mo", 0.6357, 0.6287, 0.0585], ["S", 0.3041, 0.2967, 0.9987], ["S", 0.3028, 0.297, 0.1207], ["Mo", 0.8035, 0.9628, 0.0593], ["S", 0.4689, 0.6306, 0.9985], ["S", 0.4697, 0.6295, 0.1201], ["Mo", 0.6373, 0.13, 0.0604], ["S", 0.3033, 0.7977, 0.9987], ["S", 0.3029, 0.796, 0.1209], ["Mo", 0.8029, 0.463, 0.0595], ["S", 0.4715, 0.1301, 0.9999], ["S", 0.4702, 0.1303, 0.1214], ["Mo", 0.9687, 0.795, 0.0596], ["S", 0.6358, 0.4614, 0.9981], ["S", 0.6368, 0.4641, 0.1205], ["Mo", 0.9702, 0.297, 0.0589], ["S", 0.6368, 0.964, 0.9987], ["S", 0.6373, 0.9624, 0.1209], ["O", 0.7644, 0.6379, 0.4458], ["O", 0.2273, 0.4855, 0.8093], ["O", 0.9221, 0.9811, 0.7486], ["La", 0.1793, 0.0716, 0.7001], ["Zr", 0.0676, 0.096, 0.8131], ["Zr", 0.2785, 0.7775, 0.4682], ["Zr", 0.2424, 0.3233, 0.3696], ["O", 0.0208, 0.1408, 0.3433], ["O", 0.7972, 0.0633, 0.2923], ["Zr", 0.9394, 0.2829, 0.6911], ["O", 0.9356, 0.4558, 0.5393], ["O", 0.6831, 0.5246, 0.344], ["O", 0.2052, 0.2643, 0.7716], ["Zr", 0.1984, 0.9524, 0.3419], ["O", 0.7009, 0.4419, 0.5674], ["Zr", 0.2687, 0.3209, 0.4969], ["O", 0.4001, 0.4263, 0.677], ["O", 0.2632, 0.9372, 0.6481], ["O", 0.0607, 0.7434, 0.3333], ["O", 0.4352, 0.9471, 0.7236], ["La", 0.3748, 0.123, 0.5735], ["O", 0.3436, 0.91, 0.3176], ["Zr", 0.4538, 0.7144, 0.802], ["Zr", 0.0736, 0.8311, 0.6019], ["O", 0.0893, 0.2325, 0.6837], ["O", 0.2291, 0.6015, 0.5055], ["O", 0.5132, 0.1314, 0.5033], ["La", 0.2015, 0.637, 0.3165], ["O", 0.4611, 0.3082, 0.8094], ["O", 0.9264, 0.7491, 0.5436], ["Zr", 0.783, 0.8277, 0.696], ["O", 0.2799, 0.1555, 0.3744], ["O", 0.9581, 0.9917, 0.4928], ["Zr", 0.9276, 0.9714, 0.2859], ["O", 0.3441, 0.6632, 0.7337], ["O", 0.1203, 0.3109, 0.541], ["Zr", 0.9055, 0.2608, 0.3251], ["O", 0.9293, 0.2784, 0.6121], ["O", 0.1802, 0.007, 0.7875], ["Zr", 0.3427, 0.3821, 0.8367], ["La", 0.5652, 0.5406, 0.6024], ["Zr", 0.9345, 0.0564, 0.4191], ["O", 0.4533, 0.5221, 0.7724], ["O", 0.9994, 0.4214, 0.268], ["La", 0.1456, 0.5117, 0.5866], ["Zr", 0.5732, 0.6193, 0.3072], ["Zr", 0.5423, 0.4203, 0.7388], ["O", 0.1176, 0.9985, 0.2813], ["O", 0.3597, 0.7242, 0.6241], ["O", 0.7624, 0.0882, 0.7028], ["O", 0.8128, 0.7893, 0.3211], ["O", 0.8977, 0.4968, 0.3771], ["La", 0.5706, 0.9577, 0.331], ["O", 0.6901, 0.6066, 0.6915], ["Zr", 0.6717, 0.1035, 0.4621], ["Zr", 0.7854, 0.3575, 0.8163], ["O", 0.9396, 0.3915, 0.7603], ["La", 0.8989, 0.5762, 0.6988], ["O", 0.7323, 0.4696, 0.7713], ["O", 0.3993, 0.3491, 0.5574], ["O", 0.7723, 0.3358, 0.6649], ["O", 0.7659, 0.3527, 0.4605], ["O", 0.4895, 0.8777, 0.4826], ["Zr", 0.7658, 0.2923, 0.5809], ["Zr", 0.4039, 0.143, 0.4383], ["O", 0.2451, 0.9271, 0.4273], ["O", 0.1967, 0.2087, 0.8734], ["O", 0.298, 0.7602, 0.8283], ["O", 0.251, 0.6721, 0.4033], ["Zr", 0.6892, 0.3548, 0.3813], ["O", 0.5684, 0.9176, 0.8281], ["O", 0.8958, 0.1158, 0.83], ["O", 0.8617, 0.9374, 0.2115], ["La", 0.5616, 0.6896, 0.4486], ["O", 0.4656, 0.5923, 0.8689], ["O", 0.63, 0.6376, 0.2323], ["Zr", 0.5872, 0.1314, 0.6937], ["La", 0.5506, 0.8743, 0.5751], ["O", 0.5542, 0.1115, 0.4007], ["O", 0.7157, 0.245, 0.3224], ["O", 0.1091, 0.6993, 0.7426], ["La", 0.0362, 0.443, 0.4434], ["Zr", 0.2712, 0.7673, 0.6852], ["O", 0.1094, 0.4077, 0.3563], ["O", 0.4715, 0.2281, 0.7028], ["O", 0.5599, 0.7434, 0.3621], ["O", 0.1264, 0.0422, 0.6008], ["O", 0.658, 0.166, 0.7747], ["O", 0.2116, 0.879, 0.5349], ["O", 0.3826, 0.4504, 0.3186], ["O", 0.855, 0.2059, 0.4064], ["Zr", 0.7384, 0.0172, 0.7816], ["Zr", 0.8784, 0.6797, 0.3729], ["Zr", 0.8307, 0.5507, 0.5024], ["O", 0.3485, 0.4533, 0.4348], ["La", 0.9526, 0.0906, 0.5753], ["La", 0.417, 0.0237, 0.8167], ["O", 0.3051, 0.0517, 0.8966], ["O", 0.5762, 0.1094, 0.6138], ["O", 0.5552, 0.6809, 0.541], ["Zr", 0.1195, 0.5879, 0.8044], ["O", 0.9987, 0.9022, 0.402], ["O", 0.7387, 0.8753, 0.6271], ["O", 0.9609, 0.8226, 0.6706], ["O", 0.6425, 0.8089, 0.7548], ["O", 0.1032, 0.2428, 0.4394], ["O", 0.4496, 0.7293, 0.2737], ["O", 0.0258, 0.6803, 0.4616], ["O", 0.5226, 0.3397, 0.4229], ["O", 0.9547, 0.5122, 0.8515], ["O", 0.7567, 0.1234, 0.5355], ["O", 0.7239, 0.9553, 0.4335], ["Zr", 0.2612, 0.4417, 0.7215], ["O", 0.64, 0.2264, 0.8714], ["O", 0.0783, 0.6661, 0.6328], ["Zr", 0.0669, 0.8887, 0.4791], ["O", 0.124, 0.4846, 0.6829], ["O", 0.2492, 0.1252, 0.4913], ["H", 0.4539, 0.7253, 0.2361], ["H", 0.8009, 0.9741, 0.2024], ["H", 0.7069, 0.7217, 0.2173], ["H", 0.9374, 0.4265, 0.2426], ["H", 0.6384, 0.2391, 0.9085], ["H", 0.2501, 0.9858, 0.9236], ["H", 0.4723, 0.6239, 0.9046], ["H", 0.2627, 0.1133, 0.8915]]}, "definitions": "The barrier for holes is the channel's valence edge less the insulator's, and that for electrons is the insulator's conduction edge less the channel's. By our own rule, the glass's valence edge passes over one filled level for every 20 anions, which in oxides usually puts it 0.2 to 0.7 eV under the highest, and with nitrogen can put it further. Its conduction edge passes over up to as many empty levels that are spread over fewer than ten atoms.", "run_times": ["r²SCAN and HSE06 on the channel in our DFT code, 2 runs (3 to 12 atoms): 8 to 30 s each on 16 vCPUs (AMD EPYC, Intel Xeon).", "melt, quench and vibrations of the glass with PET-MAD, 6 runs (97 atoms): 1,274 to 2,112 s each on 4 vCPUs (AMD EPYC, Intel Xeon).", "r²SCAN relaxation of the glass in our DFT code, 6 runs (97 atoms): 145 to 419 s each on 16 vCPUs (AMD EPYC).", "levels of the glass in our DFT code, once with HSE06 and twice with dielectric-dependent PBE0, 6 runs (97 atoms): 240 to 477 s each on 16 vCPUs (AMD EPYC, Intel Xeon).", "melt and quench of the film with PET-MAD, 16 runs (126 atoms): 1,556 to 3,026 s each on 4 vCPUs (AMD EPYC).", "relaxation of the sheet on the film with PET-MAD and D3, 16 runs (162 atoms): 496 to 998 s each on 4 vCPUs (AMD EPYC).", "r²SCAN+rVV10 relaxation of the stack in our DFT code, 16 runs (162 atoms): 68 to 155 s each on 16 vCPUs (AMD EPYC, Intel Xeon)."]}